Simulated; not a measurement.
{"formula": "NaInSe2", "space_group": "R-3m", "property": "formation and cohesive energy", "units": {"formation energy": "eV per atom", "cohesive energy": "eV per atom"}, "notes": ["The measured volume is a single paper's, mostly at room temperature, and other papers' can differ from it by 1 or 2%.", "These energies are for 0 K, without zero-point motion, and without spin–orbit coupling unless their method names it.", "The starting structure is a measured one from the Crystallography Open Database, with 4 atoms in the primitive cell.", "A method without structure_from relaxed the crystal itself. Its time sums all of its runs on this crystal, with any search of magnetic orders. A method with structure_from starts from that ground state, whose runs its time leaves out, and so does one with relaxed_again_from, which then relaxes the crystal by its own method. Runs on elements and free atoms, which many crystals share, are mostly left out too. Machines differ, so like runs' times can differ severalfold. K-points are counted before symmetry."], "calculated": {"the local density approximation": [{"method": "LDA", "program": "our DFT code", "notes": ["Its PAW files were made for PBE, and in tests two programs' LDA formation energies typically differed by 0.01 eV per atom, and by 0.02 in oxides."], "values": {"formation energy": -0.811}, "volume_above_measured_percent": -4.0, "vCPU_hours": 0.032, "longest_run": "Our DFT code, LDA relaxation (4 atoms, 242 k-points, 6 steps): 14 s on 4 vCPUs (Intel Xeon)"}], "GGAs": [{"method": "AM05", "program": "VASP 6.6.1", "values": {"formation energy": -0.79}, "volume_above_measured_percent": 1.4}, {"method": "BLYP", "program": "our DFT code", "values": {"formation energy": -0.808}, "volume_above_measured_percent": 11.0, "vCPU_hours": 0.037, "longest_run": "Our DFT code, BLYP single point with band energies (4 atoms, 256 k-points, bands at 151 k-points): 8 s on 4 vCPUs (Intel Xeon)"}, {"method": "PBE", "program": "VASP 6.6.1", "values": {"formation energy": -0.802}, "volume_above_measured_percent": 4.8}, {"method": "PBE", "program": "our DFT code", "values": {"formation energy": -0.803}, "volume_above_measured_percent": 4.8, "vCPU_hours": 0.029, "longest_run": "Our DFT code, PBE relaxation (4 atoms, 108 k-points, 7 steps): 7 s on 4 vCPUs (Intel Xeon)"}, {"method": "PBEsol", "program": "our DFT code", "values": {"formation energy": -0.803}, "volume_above_measured_percent": 0.0, "vCPU_hours": 0.023, "longest_run": "Our DFT code, PBEsol relaxation (4 atoms, 108 k-points, 6 steps): 5 s on 4 vCPUs (Intel Xeon)"}, {"method": "PBEsol", "program": "VASP 6.6.1", "values": {"formation energy": -0.802}, "volume_above_measured_percent": 0.1}, {"method": "revPBE", "program": "our DFT code", "values": {"formation energy": -0.764}, "volume_above_measured_percent": 8.3, "vCPU_hours": 0.032, "longest_run": "Our DFT code, revPBE relaxation (4 atoms, 108 k-points, 6 steps): 7 s on 4 vCPUs (Intel Xeon)"}, {"method": "RPBE", "program": "our DFT code", "values": {"formation energy": -0.752}, "volume_above_measured_percent": 9.2, "vCPU_hours": 0.033, "longest_run": "Our DFT code, RPBE relaxation (4 atoms, 108 k-points, 6 steps): 8 s on 4 vCPUs (Intel Xeon)"}], "GGAs with dispersion forces": [{"method": "BEEF-vdW", "program": "VASP 6.6.1", "values": {"formation energy": -0.812}, "volume_above_measured_percent": 5.8}, {"method": "optB86b-vdW", "program": "VASP 6.6.1", "values": {"formation energy": -0.827}, "volume_above_measured_percent": 1.7}, {"method": "optB88-vdW", "program": "VASP 6.6.1", "values": {"formation energy": -0.848}, "volume_above_measured_percent": 3.1}, {"method": "PBE+D3", "program": "our DFT code", "values": {"formation energy": -0.838}, "volume_above_measured_percent": -0.7, "vCPU_hours": 0.022, "longest_run": "Our DFT code, PBE+D3 relaxation (4 atoms, 108 k-points, 7 steps): 7 s on 4 vCPUs (Intel Xeon)"}, {"method": "rev-vdW-DF2", "program": "VASP 6.6.1", "values": {"formation energy": -0.815}, "volume_above_measured_percent": 2.0}, {"method": "revPBE+D3", "program": "our DFT code", "values": {"formation energy": -0.861}, "volume_above_measured_percent": -2.3, "vCPU_hours": 0.028, "longest_run": "Our DFT code, revPBE+D3 relaxation (4 atoms, 108 k-points, 6 steps): 6 s on 4 vCPUs (Intel Xeon)"}, {"method": "rVV10", "program": "VASP 6.6.1", "values": {"formation energy": -0.795}, "volume_above_measured_percent": 5.3}, {"method": "vdW-DF-cx", "program": "VASP 6.6.1", "values": {"formation energy": -0.818}, "volume_above_measured_percent": 1.3}, {"method": "vdW-DF2", "program": "VASP 6.6.1", "values": {"formation energy": -0.813}, "volume_above_measured_percent": 12.1}, {"method": "vdW-DF3-opt2", "program": "VASP 6.6.1", "values": {"formation energy": -0.812}, "volume_above_measured_percent": 1.2}], "meta-GGAs": [{"method": "LAK", "program": "VASP 6.6.1", "values": {"formation energy": -0.994}, "volume_above_measured_percent": 3.7}, {"method": "MS2", "program": "VASP 6.6.1", "values": {"formation energy": -0.842}, "volume_above_measured_percent": 0.1}, {"method": "revTPSS", "program": "VASP 6.6.1", "notes": ["In our tests this functional took one or more elements, which it isn't run on, to energies that seem too low by over 0.1 eV per atom. A compound could do the same."], "values": {"formation energy": -0.873}, "volume_above_measured_percent": 1.5}, {"method": "r²SCAN", "program": "our DFT code", "values": {"formation energy": -1.011, "cohesive energy": 3.14}, "volume_above_measured_percent": 1.2, "vCPU_hours": 0.037, "longest_run": "Our DFT code, r²SCAN relaxation (4 atoms, 108 k-points, 5 steps): 9 s on 4 vCPUs (Intel Xeon)"}, {"method": "r²SCAN", "program": "VASP 6.6.1", "values": {"formation energy": -1.014, "cohesive energy": 3.15}, "volume_above_measured_percent": 0.9}, {"method": "r²SCAN", "program": "ABINIT 10.8.3", "values": {"formation energy": -1.006}, "volume_above_measured_percent": 1.4}, {"method": "r²SCAN+D3", "program": "our DFT code", "values": {"formation energy": -1.033}, "volume_above_measured_percent": -1.2, "vCPU_hours": 0.043, "longest_run": "Our DFT code, r²SCAN+D3 relaxation (4 atoms, 108 k-points, 7 steps): 13 s on 4 vCPUs (Intel Xeon)"}, {"method": "r²SCAN+D4", "program": "our DFT code", "values": {"formation energy": -1.011}, "volume_above_measured_percent": -0.1, "vCPU_hours": 0.042, "longest_run": "Our DFT code, r²SCAN+D4 relaxation (4 atoms, 108 k-points, 6 steps): 11 s on 4 vCPUs (Intel Xeon)"}, {"method": "r²SCAN+rVV10", "program": "our DFT code", "values": {"formation energy": -1.013, "cohesive energy": 3.31}, "volume_above_measured_percent": -0.5, "vCPU_hours": 0.07, "longest_run": "Our DFT code, r²SCAN+rVV10 relaxation (4 atoms, 108 k-points, 6 steps): 27 s on 4 vCPUs (Intel Xeon)"}, {"method": "SCAN", "program": "VASP 6.6.1", "values": {"formation energy": -0.958}, "volume_above_measured_percent": 0.2}], "hybrid functionals": [{"method": "B3LYP", "program": "our DFT code", "values": {"formation energy": -0.929}, "volume_above_measured_percent": 6.3, "vCPU_hours": 0.43, "longest_run": "Our DFT code, B3LYP relaxation (4 atoms, 50 k-points, 6 steps): 60 s on 16 vCPUs (AMD EPYC)"}, {"method": "HSE06", "program": "our DFT code", "values": {"formation energy": -0.927}, "volume_above_measured_percent": 1.4, "vCPU_hours": 0.37, "longest_run": "Our DFT code, HSE06 single point with band energies (4 atoms, 108 k-points, bands at 1 k-point): 45 s on 16 vCPUs (Intel Xeon)"}, {"method": "HSE06", "program": "VASP 6.6.1", "values": {"formation energy": -0.932}, "volume_above_measured_percent": 1.5}, {"method": "HSE06+D3", "program": "our DFT code", "values": {"formation energy": -0.994}, "volume_above_measured_percent": -5.0, "vCPU_hours": 0.46, "longest_run": "Our DFT code, HSE06+D3 relaxation (4 atoms, 64 k-points, 6 steps): 79 s on 16 vCPUs (Intel Xeon)"}, {"method": "HSEsol", "program": "our DFT code", "values": {"formation energy": -0.943}, "volume_above_measured_percent": -1.5, "vCPU_hours": 0.21, "longest_run": "Our DFT code, HSEsol relaxation (4 atoms, 50 k-points, 5 steps): 29 s on 16 vCPUs (AMD EPYC)"}, {"method": "PBE0", "program": "our DFT code", "values": {"formation energy": -0.944}, "volume_above_measured_percent": 1.3, "vCPU_hours": 0.22, "longest_run": "Our DFT code, PBE0 relaxation (4 atoms, 50 k-points, 5 steps): 32 s on 16 vCPUs (AMD EPYC)"}, {"method": "r²SCAN0", "program": "our DFT code", "values": {"formation energy": -1.079}, "volume_above_measured_percent": -0.3, "vCPU_hours": 0.34, "longest_run": "Our DFT code, r²SCAN0 relaxation (4 atoms, 50 k-points, 5 steps): 55 s on 16 vCPUs (AMD EPYC)"}, {"method": "r²SCANh", "program": "our DFT code", "values": {"formation energy": -1.04}, "volume_above_measured_percent": 0.7, "vCPU_hours": 0.18, "longest_run": "Our DFT code, r²SCANh relaxation (4 atoms, 50 k-points, 4 steps): 21 s on 16 vCPUs (AMD EPYC)"}]}, "without_a_value": [{"methods": ["r²SCAN-L in VASP"], "why": "Our set-up doesn't run it."}, {"methods": ["OFR2 in VASP"], "why": "Our set-up doesn't run it."}], "notes_on_the_results": {"notes_on_several_methods": [{"methods": ["PBE+D3", "revPBE+D3", "rVV10", "r²SCAN+D3", "r²SCAN+D4", "HSE06+D3"], "note": "Its formation energy is from bcc Na (space group Im-3m), fcc In (space group Fm-3m, not its usual form) and trigonal Se (space group P3_121)."}]}}